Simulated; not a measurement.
{"formula": "C4H16N2O10", "space_group": "P-1", "property": "spin–orbit splittings at the band edges", "method": {"name": "r²SCAN with spin–orbit coupling", "program": "dft", "known_error": "In our tests on 11 semiconductors with no atom heavier than tellurium, r²SCAN's split-off energies were typically 5% under the measured ones (in Carrier and Wei, arXiv:cond-mat/0403409), while its gaps are usually too narrow, and its spin splittings have had only one test against measurement (Sakano et al., arXiv:1205.3005)."}, "notes": ["The bands, and so the gap, were made self-consistent with spin–orbit coupling, with no atom moved.", "The crystal has an inversion, which with time reversal keeps every level twofold, so no band's spins are split.", "Coordinates of k are in the reciprocal axes of the conventional cell.", "The remaining notes are on the crystal's structure and ground state.", "In a crystal of molecules, the gap in r²SCAN+rVV10 was typically 35 to 45% narrower than by G₀W₀ in our tests."], "structure": {"cell": {"a": 7.041, "b": 7.936, "c": 9.473, "alpha": 79.72, "beta": 73.2, "gamma": 88.38}, "sites": [["C", "2i", 0.1015, 0.2135, 0.1264], ["C", "2i", 0.1732, 0.0414, 0.0869], ["C", "2i", 0.3077, 0.7295, 0.4501], ["C", "2i", 0.3648, 0.5619, 0.3956], ["H", "2i", 0.0489, 0.7671, 0.8836], ["H", "2i", 0.1042, 0.699, 0.1998], ["H", "2i", 0.0955, 0.2156, 0.2422], ["H", "2i", 0.0935, 0.0591, 0.6832], ["H", "2i", 0.1922, 0.4425, 0.6599], ["H", "2i", 0.1508, 0.751, 0.4602], ["H", "2i", 0.2036, 0.4634, 0.0768], ["H", "2i", 0.2307, 0.2471, 0.4588], ["H", "2i", 0.2108, 0.3805, 0.9228], ["H", "2i", 0.3287, 0.7256, 0.5601], ["H", "2i", 0.3479, 0.8393, 0.956], ["H", "2i", 0.3808, 0.3266, 0.0147], ["H", "2i", 0.3505, 0.988, 0.3547], ["H", "2i", 0.4386, 0.1089, 0.6356], ["H", "2i", 0.4588, 0.8543, 0.2363], ["H", "2i", 0.5017, 0.6324, 0.7629], ["O", "2i", 0.0847, 0.5729, 0.2306], ["O", "2i", 0.098, 0.9116, 0.1852], ["O", "2i", 0.1196, 0.4497, 0.7668], ["O", "2i", 0.1755, 0.1295, 0.4681], ["O", "2i", 0.2194, 0.0442, 0.6032], ["O", "2i", 0.2978, 0.4271, 0.4898], ["O", "2i", 0.2984, 0.0365, 0.9639], ["O", "2i", 0.384, 0.7183, 0.9425], ["O", "2i", 0.47, 0.566, 0.2639], ["O", "2i", 0.4913, 0.7526, 0.7829], ["N", "2i", 0.2328, 0.3552, 0.0278], ["N", "2i", 0.426, 0.8751, 0.3443]], "relaxed_in": "r²SCAN+rVV10", "starting_structure": "a measured one from the Crystallography Open Database"}, "values": {"r²SCAN_gap_without_the_coupling_eV": 4.68, "r²SCAN_gap_with_the_coupling_eV": 4.68, "valence_top_at": "near k = (0.5, 0.08, 0.42)", "conduction_bottom_at": "near k = (0.38, −0.04, 0)", "valence_spin_splitting_meV": 0, "valence_spin_splitting_coefficient_α_eV_Å": 0, "conduction_spin_splitting_meV": 0, "conduction_spin_splitting_coefficient_α_eV_Å": 0}, "ground_state": {"method": "r²SCAN+rVV10", "program": "dft", "energy_above_hull_meV_per_atom": 358, "magnetic_order": "none"}, "notes_on_the_results": {"notes": ["Without the coupling, neither edge is a threefold level that lies clear of the other bands, so no split-off energy is given.", "The remaining notes are on the crystal's structure and ground state.", "Its volume ends 6% smaller than in the measured structure from which it began. The calculation leaves out thermal and zero-point expansion."]}, "run_times": {"this_property": ["r²SCAN single point, 2 runs (64 atoms): 19 s (24 k-points) and 36 s (96 k-points) on 16 vCPUs (Intel Xeon).", "r²SCAN single point with band energies, 2 runs (64 atoms, 24 k-points): 21 s (bands at 77 k-points) and 33 s (bands at 107 k-points) on 16 vCPUs (Intel Xeon).", "r²SCAN+SOC single point with band energies (64 atoms, 24 k-points, with a search for the band edges over many further k-points): 52 s on 16 vCPUs (Intel Xeon).", "Together these used 43 vCPU-minutes."]}}